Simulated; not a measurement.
{"series": "Te in place of S at the dislocations of ZnS", "what_changes": "the dislocation", "about": "These values are gathered from the members' own records, and the series may have further members that aren't given here. A pair of members is compared in the methods that have both. The methods disagree on it if two put it in opposite orders, each by more than any stated margin, and it's otherwise too close to tell if one is within that margin. Signs are counted likewise. A percentage is null where the mean size is within the margin. Agreement between methods doesn't show that they're right.", "quantities": [{"quantity": "the binding energy at the best place found, with the Fermi level at mid-gap unless a note says otherwise, in eV (positive for attraction)", "methods_and_checks": ["Plane-wave PAW DFT, on periodic arrays of dislocations 1 to 4 nm apart. r²SCAN relaxed the structures, and the other methods are single points. This kind of calculation missed its small check against measurements. In Si, r²SCAN binds neutral O 44% and neutral B 90% more strongly than measured, and neutral Au 53% more weakly, though measurements average over sites. A weaker check of sites, mostly against images of nitride alloys, passed with 9 of 10: in eight cases in GaN, AlN and diamond (four from one experiment) r²SCAN puts the solute on the observed side of the core, as its size alone would, and in GaN it picks the dislocation that gathers more Al, but not the one that gathers more Mg. Binding energies in other hosts, and the charge levels, are unchecked."], "members": [{"member": "30° Shockley partial (S core)", "note": "Its charge is +2 at the core and 0 in the perfect crystal. Its record lists doubts.", "dielectric-dependent r²SCAN hybrid": 0.02}, {"member": "30° Shockley partial (Zn core)", "r²SCAN": 0.26, "HSE06": 0.25, "dielectric-dependent r²SCAN hybrid": 0.26}, {"member": "perfect screw dislocation (shuffle set)", "r²SCAN": 0.23, "HSE06": 0.24, "dielectric-dependent r²SCAN hybrid": 0.23}]}]}